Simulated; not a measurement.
{"film": "Rh", "face": "Rh(111)", "precursor": "Rh(acac)3", "co_reactants": ["(CH3)3CNH2"], "abbreviations": {"Hacac": "acetylacetone (enol), C5H8O2", "acac": "acetylacetonate, C5H7O2"}, "about": "A calculated cycle of thermal atomic layer deposition (ALD), in growth on one face of the film itself, so it says nothing of nucleation on another material. Its values are calculated, and use a measurement only where they say so. The precursor and the process may never have been tried, and volatility wasn't calculated. * marks an adsorbed species, (g) a gas and (s) a solid. Formulas show which atoms are joined, and no multiple bonds.", "caveat": "In rev-vdW-DF2's tests of this slab with Cl, CO and an adatom, a finer k-mesh than the energies' moved an energy of adsorption by up to 0.01 eV (0.6%), a wider cell (where the site was the same) by 0.04 eV (2.1%), and more held layers by 0.06 eV (3.0%), where the percentages are of those energies' mean size. The clean slab has no moment in rev-vdW-DF2, but r²SCAN+rVV10 has a magnetic state that is 3 meV an atom lower, which isn't used.", "series": ["Thermal ALD on Rh(111) with (CH3)3CNH2, in which the metal's precursor changes", "Thermal ALD on Rh(111) from Rh(acac)3, in which the co-reactant changes", "Thermal ALD from Rh(acac)3 and (CH3)3CNH2, in which the film or its face changes"], "conditions": "Rh(acac)3 at 10 Pa for 2 s, then (CH3)3CNH2 at 100 Pa for 10 s, each followed by 5 s in vacuum.", "method": {"slab": "The slab was cut from the crystal at rev-vdW-DF2's lattice (a = 3.811 Å), and is 6.6 Å thick, with its lowest 50% of atoms held.", "dft": "Plane-wave PAW DFT in our DFT code. Each adsorbed fragment and each step was calculated alone on a slab about 11 to 14 Å wide. Learned potentials proposed poses and paths, and rev-vdW-DF2 gave the structures and the adsorbates' harmonic vibrations. r²SCAN+rVV10, optB88-vdW and RPBE are single points on those. optB88-vdW is close kin to rev-vdW-DF2, so their agreement shows little. RPBE has no dispersion, and can leave a molecule unbound on those structures, which acts as a false barrier to its landing, so its kinetics means little for bulky precursors. r²SCAN+rVV10 would make this slab a magnet, so for states with a moment it ran without spin, and rev-vdW-DF2's change with spin was added. ", "network": "The steps were listed by rule: the loss of each ligand, the scissions of small fragments, chosen transfers of H and of ligands, and the ways to volatile products. A step outside that list may be faster. A metal complex or silane that any of our cycles doses is taken only in the pose in which it lands, even where a step makes it on the face. Some have a form that is lower by 0.2 to about 2 eV, so such a step can be far too slow. A larger ligand breaks down only by the one or two routes that a rough search with the learned potential PET-MAD found easiest, and takes H in one order. That choice matters: for one Ru precursor, adding other cycles' carbon fragments cut the growth 7 to 600 times, and the precursor's own deposition thousands of times.", "rates": "Harmonic transition-state theory, on the adsorbates' own modes less a saddle's lowest, with those under 50 cm⁻¹ raised to that, and ideal gases with their full entropy. There's no tunnelling, and equivalent paths count once. Diffusion and a molecule's landing in its adsorbed state are assumed to have no barrier. An atom joins or leaves a solid, with no barrier, as a bare adatom. On a flat face a lone one usually lies well above the solid, so the last ligand may leave more easily at a real step or island. A metal atom can also do so with one of the face's O, as at a kink, and in a further run with one halogen. Either can give etching, which may or may not be real. Where DFT's layers of a compound film's own elements, or of Al or Zn, gather into islands, atoms also pass straight between those and the solids, which can speed etching as well as growth, though a step's values are a lone adatom's. Other atoms first have to leave theirs.", "simulation": "Our own mean-field rate equations, with 15 sites a nm² and nothing fitted to measurements, ran from the clean face for up to 100 cycles. Residues can go on building up for thousands, so even a growth that isn't marked as still changing may later fall, or stop. By-products never return, one with a metal, Si or B but no C or H leaves no faster than its vapour pressure in that functional allows (where it isn't also a reactant, and the calculated solids and 100 Pa of O2 can make it up; RPBE's is often many powers of ten above the others', and can give false etching), and the face keeps its structure. In a cycle, residues stay on top and block the face, and a solid that their chemical potentials favour is only noted. The precursor was also run by itself, on the steps that all its cycles on this face share, and once more with its metal's carbides, nitrides, oxides and phosphides free to grow and one atomic layer of the film within reach. Any carbon of its own can also become graphite, with no barrier, in a third such run, and in no other. In those three its own O, and its N except on a nitride, are crowded as its other fragments are. No other solid has a surface of its own, so the model can miss the growth of an oxide that ends a real window. The cycles ended sooner only where they repeated exactly, or were very slow to integrate. Any others are marked as still changing if their deposit varied by over 5% plus 0.005 atoms a nm² in the last 30, unless they swing. A swing's mean can depend on the time steps. Bare foreign adatoms that are under 1e-20 a site name no solid, unless the face also holds islands of them, or bare carbon chains.", "crowding": "A fragment's binding weakens as in DFT's layers of it, or of one with the same two or more atoms other than H, and steeply beyond the densest, which a small cell can make too sharp for a large ligand. Any other, and NH3, is raised by the layer's spreading pressure times its van der Waals footprint, and if it's volatile by at most its binding. Any attraction in DFT's layers is left out, unless single atoms gather into islands. A gas with a calculated vapour pressure counts as volatile above 1e-4 Pa, a sharp switch that can itself start or stop the growth. Only this cycle's own layers lend their curves, so another cycle on this face may crowd the same fragment differently. A molecule that may lie on top of the layer takes almost no room, so one that evaporates slowly can pile up past a layer. A metal complex's saddle is raised as its reactants are, and any other by the mean of its two sides. There are no hydrogen bonds between unlike species, so NH3 and H2O are hindered too much. In 5678 of our rev-vdW-DF2 calculations of a fragment or a saddle in a layer of another, made after this rule was chosen, the mean rise was 0.52 eV, and 0.80 eV by this rule, whose mean error was 0.50 eV (77% of the rises' mean size). 40% of those layers were of O, CO, Cl or F, and 75% on pure metals. A full layer can jam, since a step's products need their whole size in it, which can give a false lack of growth. Growth can be very sensitive to those sizes: making one residue 7% smaller cut one cycle's a hundredfold, and giving fragments that differ only in H their own sizes, in place of one, moved some onsets by over 200 K, in several functionals alike. The model also assumes that H crowds only H, that bare metal atoms crowd only each other, that a co-reactant's own O, N, halogen, Si, B, Al or Zn species crowd only each other (but for O beside a halide or oxide precursor), and that all the rest crowd each other. In DFT's layers those groups do crowd each other. The assumption stands in for a real layer's defects and for reactions on top of it, so the groups' amounts can add up to more than a real face holds. One further run has a single group. Where a layer was calculated in two cells, and its lone fragment binds more strongly in the wider one than in the narrower, that gain is left out, as is any smaller repulsion."}, "checks_against_measurements": ["This model missed our pass mark against published processes (70% of each outcome right, and temperatures within 50 K, better than guessing their median and 75% in order). So did an earlier version, whose cases guided its changes. It ran at its own doses, on flat faces, and is fitted to no case, but wasn't built blind to any. Growth counted, self-limited or not, at any temperature that the paper tried, unless one foreign solid stayed favoured. The figures are rev-vdW-DF2's. Its new cases are too few for a pass. Of 6 processes that grew the metal, it grew it in 3, but all of those are just old cases with one more dose. In 6 that grew an oxide or a nitride, it grew no metal, but nothing else either. For 7 precursors, its temperatures of decomposition were a mean 219 K from the published ones (42% of the absolute temperature; +162 K with its sign), or 120 K (23%; +40 K) if their carbon can become graphite, against 85 K for guessing their median. Many of the published ones are only upper bounds, and one is disputed. On the old cases, which are no test of the changes, it grew the metal in 19 of the 24 that did (RPBE in 4, and rev-vdW-DF2 in 2 if every adsorbate crowds every other), and wrongly in 3 of the 11 that didn't. It was off by 78 K (16%; +58 K) in 18 lowest reported temperatures of growth, against 47 K for guessing, and by 267 K (50%; +255 K) in 8 of decomposition, or 126 K (24%; +37 K) with graphite, against 86 K. Temperatures outside 50 to 650 °C count as those ends, and without graphite 9 of the 15 precursors didn't decompose below 650 °C. Most of the processes that grew the metal burn the ligands of Ru, Rh or Ir, and none confirms the model's growth from a chloride, or of a silicide or an aluminide.", "Against the tabulated enthalpies of 26 whole reactions of 12 precursors (halides, carbonyls and RuO₄), for each molecule of precursor, the mean absolute error was 1.57 eV (47% of the mean size) in rev-vdW-DF2, 1.59 (47%) in r²SCAN+rVV10, 1.94 (57%) in optB88-vdW and 1.76 (52%) in RPBE. Every one was too far uphill in every method, so the methods' spread doesn't show this error. VASP repeated three of them in all but RPBE, and was a further 0.05 to 0.36 eV uphill (2% to 13% of the error). In rev-vdW-DF2, 93 differences between them of over 0.3 eV (5.1 on average) were 15% off, and 95% had the right sign. So rev-vdW-DF2 missed our pass mark (0.5 eV and 15%). For 3 that burn two precursors' ligands, the mean absolute error was 5.53 eV (8.9% of the mean size) in rev-vdW-DF2, 4.46 (7.1%) in r²SCAN+rVV10, 5.67 (9.1%) in optB88-vdW and 4.88 (7.8%) in RPBE. So rev-vdW-DF2 missed our pass mark (the same).", "Against 15 barriers of small molecules on Ru, Rh, Ir and NiAl, derived from measurements (three are those of functionals that match molecular beams, one of them RPBE), the mean absolute error was 0.41 eV (46% of the mean size) in rev-vdW-DF2, 0.50 (55%) in r²SCAN+rVV10, 0.35 (39%) in optB88-vdW and 0.16 (18%) in RPBE. On average rev-vdW-DF2 put the 7 from the gas 0.56 eV (77%) too low, the 5 splittings on the surface 0.29 eV (31%) too low and the 3 recombinations 0.28 eV (22%) too high. In rev-vdW-DF2, 29 differences between them of over 0.2 eV (0.87 on average) were 58% off, and 86% had the right sign. So rev-vdW-DF2 missed our pass mark (0.2 eV and 25%, with differences under 50% off and 85% right in sign). RPBE met it. Trends between faces are barely tested. No measured case had a halogen, a precursor or a large ligand, or was on Mo or a silicide.", "Against 9 binding energies of H, O and small molecules on Ru, Rh and Ir, derived from measurements, the mean absolute error was 0.33 eV (29% of the mean size) in rev-vdW-DF2, 0.49 (43%) in r²SCAN+rVV10, 0.33 (29%) in optB88-vdW and 0.29 (25%) in RPBE. In rev-vdW-DF2, all of them were too strong. RPBE's error is mostly that of NH₃ and two alkanes, which it binds too weakly or not at all. In rev-vdW-DF2, 7 differences between them of over 0.2 eV (0.61 on average) were 25% off, and 100% had the right sign. So rev-vdW-DF2 missed our pass mark (0.2 eV and 25%, with differences under 50% off and 85% right in sign). Trends between faces are barely tested. No measured case had a halogen, a precursor or a large ligand, or was on Mo or a compound."], "this_network": {"fragments": 102, "steps": {"with a saddle": 154, "with an estimated top": 3}, "layers": 17}, "how_steps_are_given": "Each functional's list is the reaction energy and the barrier (electronic, in eV), and log10 of the rate constant per second at 200, 300 and 400 °C. All are for the bare face, and count from reactants that lie apart, so crowding changes them. A rate is the constant times each reactant's coverage, and a landing's is for one site at its dose's pressure. The bonds and the prefactor are rev-vdW-DF2's, and the prefactor goes with the electronic barrier at 300 °C. The lists of fastest steps rank only scissions, chosen transfers and desorption, and not additions or most other reverse steps, which may be faster.", "cycle": {"simulation": "rev-vdW-DF2's at 400 °C", "outcome": "no growth of Rh, with solid C favoured", "route": "A closed route for one unit of film, which doesn't run at any useful rate. It's pieced together from the commonest steps in any of that simulation's cycles, with a preference for taking up a co-reactant and for ordinary by-products.", "net": {"reaction": "Rh(acac)3(g) + 1/2 (CH3)3CNH2(g) → Rh(s) + 3 Hacac(g) + 1/2 CH3CCH(g) + 1/2 HCN(g)", "electronic energy, and free energy at 200, 300 and 400 °C with each gas at 1 bar, in eV": {"rev-vdW-DF2": [1.9, -0.56, -1.02, -1.46], "r²SCAN+rVV10": [2.41, -0.05, -0.5, -0.95], "optB88-vdW": [2.18, -0.29, -0.74, -1.19], "RPBE": [1.11, -1.35, -1.8, -2.25]}, "agreement": "The functionals agree on the sign at 300 °C, where they differ by up to 1.30 eV, or 128% of its mean size.", "by_other_methods": {"about": "Enthalpy at 298 K, partly from measurement. The gases and the solid's free atoms are in each method, in Gaussians, with rev-vdW-DF2's vibrations. The atoms condense by their elements' measured enthalpies of sublimation (CRC Handbook, 2000), and a compound forms from its elements in rev-vdW-DF2. It has no spin–orbit coupling, whose lowering of a heavy atom would put deposition further downhill. No rate or simulation uses it. Against the tabulated enthalpies of 12 reductions of gaseous halides and oxides by H₂, the mean absolute error was 0.46 eV (20% of the mean size) in ωB97M-V, 0.55 (23%) in ωB97M(2) and 0.35 (15%) in CCSD(T). So ωB97M-V missed our pass mark (0.5 eV and 15%). On the 26 reactions by which the slabs' methods were checked, the mean absolute error was 0.72 eV (21% of the mean size) in ωB97M-V, 0.85 (25%) in ωB97M(2) and 0.32 (9.4%) in CCSD(T). On the 3 that burn ligands, the mean absolute error was 1.68 eV (2.7% of the mean size) in ωB97M-V, 1.68 (2.7%) in ωB97M(2) and 0.32 (2.1%) in CCSD(T) (on the 1 that gave a value). No scored case had Rh or Ir.", "enthalpy_at_25_°C_eV": {"ωB97M-V": 1.22, "ωB97M(2)": 1.72}}}, "doses": [{"dose": "Rh(acac)3", "sum": "Rh(acac)3(g) + CH3C(C)C* → Rh(s) + 3 Hacac(g) + 2 C2*", "steps": [{"step": "Rh(acac)3(g) → Rh(acac)3*", "rev-vdW-DF2": [-2.44, 0.0, 3.6, 3.6, 3.5], "r²SCAN+rVV10": [-3.27, 0.0, 3.6, 3.6, 3.5], "optB88-vdW": [-2.52, 0.0, 3.6, 3.6, 3.5], "RPBE": [1.55, 1.55, -21.9, -19.1, -17.1]}, {"step": "Rh(acac)3* → Rh(acac)2* + acac*", "note": "Its top isn't a converged saddle, but is held where a learned potential's was.", "rev-vdW-DF2": [-1.3, 0.82, 5.0, 6.5, 7.5], "r²SCAN+rVV10": [-1.54, 0.94, 3.7, 5.4, 6.6], "optB88-vdW": [-1.12, 0.77, 5.5, 6.9, 7.9], "RPBE": [-0.33, 0.83, 4.8, 6.4, 7.4], "log10_prefactor": 13.7}, {"step": "Rh(acac)2* → Rh(CH3C(O)CHC(CH2)O)(acac)* + H*", "rev-vdW-DF2": [-0.42, 0.42, 10.5, 11.1, 11.5], "r²SCAN+rVV10": [-0.53, 0.39, 10.7, 11.3, 11.7], "optB88-vdW": [-0.36, 0.47, 9.9, 10.6, 11.1], "RPBE": [-0.28, 0.41, 10.6, 11.2, 11.6], "bonds_at_the_saddle": "C–H 1.41 Å", "log10_prefactor": 14.8}, {"step": "Rh(CH3C(O)CHC(CH2)O)(acac)* → Rh(acac)* + CH3C(O)CHC(CH2)O*", "note": "Its top is the highest of several saddles.", "rev-vdW-DF2": [0.93, 1.29, 0.2, 2.7, 4.3], "r²SCAN+rVV10": [1.1, 1.36, -0.5, 2.1, 3.8], "optB88-vdW": [0.89, 1.26, 0.6, 2.9, 4.6], "RPBE": [0.27, 1.07, 2.7, 4.7, 6.0], "bonds_at_the_saddle": "Rh–O 2.47 Å", "log10_prefactor": 14.0}, {"step": "CH3C(C)C* → CH3CC* + C*", "rev-vdW-DF2": [0.06, 1.07, 2.7, 4.6, 6.0], "r²SCAN+rVV10": [-0.09, 1.06, 2.7, 4.7, 6.0], "optB88-vdW": [0.11, 1.07, 2.7, 4.6, 6.0], "RPBE": [0.15, 1.09, 2.4, 4.4, 5.8], "bonds_at_the_saddle": "C–C 2.13 Å", "log10_prefactor": 14.0}, {"step": "CH3CC* → CH3C* + C*", "rev-vdW-DF2": [-0.58, 0.71, 5.2, 6.5, 7.4], "r²SCAN+rVV10": [-0.7, 0.67, 5.6, 6.8, 7.7], "optB88-vdW": [-0.57, 0.7, 5.3, 6.5, 7.4], "RPBE": [-0.54, 0.72, 5.1, 6.4, 7.3], "bonds_at_the_saddle": "C–C 2.32 Å", "log10_prefactor": 12.7}, {"step": "CH3C* → CH2C* + H*", "rev-vdW-DF2": [0.23, 0.87, 4.5, 5.9, 6.9], "r²SCAN+rVV10": [0.14, 0.82, 5.0, 6.4, 7.3], "optB88-vdW": [0.3, 0.96, 3.5, 5.1, 6.2], "RPBE": [0.42, 1.05, 2.5, 4.3, 5.5], "bonds_at_the_saddle": "C–H 1.61 Å", "log10_prefactor": 13.6}, {"step": "CH2C* → CHC* + H*", "rev-vdW-DF2": [0.33, 1.2, 2.2, 4.2, 5.6], "r²SCAN+rVV10": [0.25, 1.17, 2.6, 4.5, 5.8], "optB88-vdW": [0.46, 1.34, 0.8, 3.0, 4.6], "RPBE": [0.49, 1.34, 0.8, 3.0, 4.6], "bonds_at_the_saddle": "C–H 1.48 Å", "log10_prefactor": 14.8}, {"step": "CHC* → C2* + H*", "rev-vdW-DF2": [0.56, 1.32, 0.6, 2.9, 4.5], "r²SCAN+rVV10": [0.49, 1.31, 0.7, 2.9, 4.5], "optB88-vdW": [0.6, 1.36, 0.2, 2.6, 4.2], "RPBE": [0.59, 1.35, 0.3, 2.6, 4.2], "bonds_at_the_saddle": "C–H 1.63 Å", "log10_prefactor": 14.5}, {"step": "Rh(acac)* + H* → Rh* + Hacac*", "note": "Its top is the highest of several saddles.", "rev-vdW-DF2": [0.25, 1.12, 1.5, 3.5, 4.9], "r²SCAN+rVV10": [0.26, 1.26, 0.0, 2.3, 3.8], "optB88-vdW": [0.34, 1.16, 1.1, 3.1, 4.6], "RPBE": [0.57, 1.36, -1.1, 1.3, 3.0], "bonds_at_the_saddle": "Rh–O 2.03 Å, O–H 1.41 Å", "log10_prefactor": 13.3}, {"step": "CH3C(O)CHC(CH2)O* + H* → acac*", "rev-vdW-DF2": [0.29, 0.68, 6.0, 7.3, 8.2], "r²SCAN+rVV10": [0.41, 0.73, 5.4, 6.8, 7.8], "optB88-vdW": [0.25, 0.71, 5.7, 7.0, 8.0], "RPBE": [0.26, 0.69, 5.9, 7.2, 8.1], "bonds_at_the_saddle": "C–H 1.42 Å", "log10_prefactor": 13.3}, {"step": "acac* + H* → Hacac*", "times": "2", "rev-vdW-DF2": [0.11, 0.88, 3.7, 5.3, 6.4], "r²SCAN+rVV10": [0.18, 0.99, 2.5, 4.3, 5.6], "optB88-vdW": [0.11, 0.92, 3.2, 4.9, 6.1], "RPBE": [0.06, 0.9, 3.5, 5.1, 6.3], "bonds_at_the_saddle": "O–H 1.39 Å", "log10_prefactor": 13.0}, {"step": "Hacac* → Hacac(g)", "times": "3", "rev-vdW-DF2": [1.58, 1.58, 3.0, 5.9, 7.9], "r²SCAN+rVV10": [2.06, 2.06, -2.1, 1.7, 4.3], "optB88-vdW": [1.57, 1.57, 3.2, 6.0, 8.0], "RPBE": [-0.33, 0.0, 13.0, 13.1, 13.1], "log10_prefactor": 19.8}, {"step": "2 C* → C2*", "rev-vdW-DF2": [0.73, 1.74, -5.2, -2.0, 0.2], "r²SCAN+rVV10": [0.9, 1.87, -6.6, -3.1, -0.7], "optB88-vdW": [0.69, 1.71, -4.9, -1.7, 0.5], "RPBE": [0.64, 1.68, -4.6, -1.5, 0.7], "bonds_at_the_saddle": "C–C 2.29 Å", "log10_prefactor": 13.3}, {"step": "Rh* → Rh(s)", "reaction_energy_eV": {"rev-vdW-DF2": -1.55, "r²SCAN+rVV10": -1.62, "optB88-vdW": -1.47, "RPBE": -1.36}}]}, {"dose": "(CH3)3CNH2", "sum": "1/2 (CH3)3CNH2(g) + 2 C2* → CH3C(C)C* + 1/2 CH3CCH(g) + 1/2 HCN(g)", "steps": [{"step": "(CH3)3CNH2(g) → (CH3)3CNH2*", "times": "1/2", "rev-vdW-DF2": [-1.44, 0.0, 5.0, 4.9, 4.9], "r²SCAN+rVV10": [-1.67, 0.0, 5.0, 4.9, 4.9], "optB88-vdW": [-1.51, 0.0, 5.0, 4.9, 4.9], "RPBE": [-0.32, 0.0, 3.5, 3.2, 2.9]}, {"step": "(CH3)3CNH2* → CH3C(CH2)(CH3)NH2* + H*", "times": "1/2", "rev-vdW-DF2": [-0.02, 0.64, 6.9, 7.9, 8.6], "r²SCAN+rVV10": [-0.12, 0.6, 7.3, 8.2, 8.9], "optB88-vdW": [0.07, 0.75, 5.7, 6.9, 7.7], "RPBE": [0.28, 0.92, 4.0, 5.5, 6.5], "bonds_at_the_saddle": "C–H 1.52 Å", "log10_prefactor": 13.5}, {"step": "CH3C(CH2)(CH3)NH2* → CH3C(CH)(CH3)NH2* + H*", "times": "1/2", "rev-vdW-DF2": [-0.26, 0.33, 10.4, 10.8, 11.2], "r²SCAN+rVV10": [-0.33, 0.29, 10.8, 11.2, 11.4], "optB88-vdW": [-0.15, 0.44, 9.2, 9.9, 10.3], "RPBE": [-0.12, 0.47, 8.9, 9.6, 10.1], "bonds_at_the_saddle": "C–H 1.57 Å", "log10_prefactor": 13.7}, {"step": "CH3C(CH)(CH3)NH2* → CH3C(C)(CH3)NH2* + H*", "times": "1/2", "rev-vdW-DF2": [-0.3, 0.32, 10.7, 11.2, 11.4], "r²SCAN+rVV10": [-0.38, 0.29, 11.0, 11.4, 11.7], "optB88-vdW": [-0.2, 0.39, 9.9, 10.5, 10.9], "RPBE": [-0.22, 0.41, 9.8, 10.4, 10.8], "bonds_at_the_saddle": "C–H 1.53 Å", "log10_prefactor": 14.0}, {"step": "CH3C(C)(CH3)NH2* → CH3C(C)CH3* + NH2*", "times": "1/2", "rev-vdW-DF2": [-0.24, 1.06, 4.6, 6.4, 7.7], "r²SCAN+rVV10": [-0.32, 1.16, 3.5, 5.5, 6.9], "optB88-vdW": [-0.25, 0.97, 5.5, 7.2, 8.3], "RPBE": [-0.17, 0.96, 5.6, 7.2, 8.4], "bonds_at_the_saddle": "C–N 2.56 Å", "log10_prefactor": 15.7}, {"step": "CH3C(C)CH3* → CH3C(C)CH2* + H*", "times": "1/2", "rev-vdW-DF2": [0.03, 0.7, 6.5, 7.6, 8.4], "r²SCAN+rVV10": [-0.02, 0.69, 6.7, 7.7, 8.5], "optB88-vdW": [0.11, 0.8, 5.5, 6.8, 7.7], "RPBE": [0.2, 0.86, 4.8, 6.2, 7.2], "bonds_at_the_saddle": "C–H 1.54 Å", "log10_prefactor": 13.8}, {"step": "CH3C(C)CH2* → CH3C(C)CH* + H*", "times": "1/2", "rev-vdW-DF2": [-0.02, 0.52, 8.8, 9.6, 10.2], "r²SCAN+rVV10": [-0.12, 0.47, 9.4, 10.1, 10.6], "optB88-vdW": [0.09, 0.63, 7.6, 8.6, 9.3], "RPBE": [0.07, 0.61, 7.9, 8.8, 9.5], "bonds_at_the_saddle": "C–H 1.58 Å", "log10_prefactor": 14.2}, {"step": "CH3C(C)CH* → CH3C(C)C* + H*", "times": "1/2", "rev-vdW-DF2": [0.2, 0.72, 6.6, 7.7, 8.5], "r²SCAN+rVV10": [0.15, 0.72, 6.7, 7.8, 8.6], "optB88-vdW": [0.28, 0.81, 5.7, 7.0, 7.9], "RPBE": [0.26, 0.8, 5.8, 7.1, 8.0], "bonds_at_the_saddle": "C–H 1.63 Å", "log10_prefactor": 14.1}, {"step": "C2* → 2 C*", "times": "3/4", "rev-vdW-DF2": [-0.73, 1.01, 2.3, 4.2, 5.5], "r²SCAN+rVV10": [-0.9, 0.97, 2.8, 4.5, 5.8], "optB88-vdW": [-0.69, 1.02, 2.2, 4.1, 5.4], "RPBE": [-0.64, 1.04, 2.0, 3.9, 5.2], "bonds_at_the_saddle": "C–C 2.29 Å", "log10_prefactor": 13.0}, {"step": "NH2* → NH* + H*", "times": "1/2", "rev-vdW-DF2": [-0.28, 0.91, 5.2, 6.6, 7.6], "r²SCAN+rVV10": [-0.34, 0.91, 5.1, 6.5, 7.6], "optB88-vdW": [-0.22, 0.98, 4.4, 6.0, 7.1], "RPBE": [-0.19, 1.01, 4.0, 5.7, 6.8], "bonds_at_the_saddle": "N–H 1.41 Å", "log10_prefactor": 14.6}, {"step": "NH* → H* + N*", "times": "1/2", "rev-vdW-DF2": [0.08, 1.17, 2.4, 4.3, 5.7], "r²SCAN+rVV10": [-0.01, 1.18, 2.2, 4.2, 5.6], "optB88-vdW": [0.15, 1.23, 1.8, 3.8, 5.3], "RPBE": [0.13, 1.2, 2.0, 4.0, 5.4], "bonds_at_the_saddle": "N–H 1.46 Å", "log10_prefactor": 14.6}, {"step": "C2* + H* → CHC*", "times": "5/4", "rev-vdW-DF2": [-0.56, 0.76, 5.5, 6.9, 7.9], "r²SCAN+rVV10": [-0.49, 0.82, 4.8, 6.4, 7.4], "optB88-vdW": [-0.6, 0.76, 5.5, 6.9, 7.9], "RPBE": [-0.59, 0.76, 5.5, 6.9, 7.9], "bonds_at_the_saddle": "C–H 1.63 Å", "log10_prefactor": 13.6}, {"step": "CHC* + H* → C2H2*", "times": "1/4", "rev-vdW-DF2": [-0.27, 0.7, 6.0, 7.3, 8.3], "r²SCAN+rVV10": [-0.17, 0.75, 5.4, 6.8, 7.8], "optB88-vdW": [-0.4, 0.7, 6.0, 7.3, 8.3], "RPBE": [-0.39, 0.7, 6.0, 7.3, 8.2], "bonds_at_the_saddle": "C–H 1.61 Å", "log10_prefactor": 13.5}, {"step": "C2H2* → 2 CH*", "times": "1/4", "rev-vdW-DF2": [-0.46, 0.68, 6.0, 7.1, 8.0], "r²SCAN+rVV10": [-0.57, 0.65, 6.3, 7.4, 8.2], "optB88-vdW": [-0.4, 0.73, 5.4, 6.7, 7.6], "RPBE": [-0.4, 0.72, 5.5, 6.8, 7.7], "bonds_at_the_saddle": "C–C 2.31 Å", "log10_prefactor": 13.1}, {"step": "CHC* + H* → CH2C*", "rev-vdW-DF2": [-0.33, 0.87, 4.1, 5.7, 6.8], "r²SCAN+rVV10": [-0.25, 0.92, 3.5, 5.2, 6.4], "optB88-vdW": [-0.46, 0.87, 4.0, 5.7, 6.8], "RPBE": [-0.49, 0.85, 4.3, 5.9, 7.0], "bonds_at_the_saddle": "C–H 1.48 Å", "log10_prefactor": 13.3}, {"step": "CH2C* + H* → CH3C*", "rev-vdW-DF2": [-0.23, 0.64, 6.2, 7.5, 8.4], "r²SCAN+rVV10": [-0.14, 0.68, 5.8, 7.1, 8.1], "optB88-vdW": [-0.3, 0.66, 6.1, 7.3, 8.2], "RPBE": [-0.42, 0.64, 6.3, 7.5, 8.4], "bonds_at_the_saddle": "C–H 1.61 Å", "log10_prefactor": 13.1}, {"step": "CH3C* + C* → CH3CC*", "rev-vdW-DF2": [0.58, 1.28, -0.8, 1.6, 3.3], "r²SCAN+rVV10": [0.7, 1.37, -1.7, 0.8, 2.6], "optB88-vdW": [0.57, 1.27, -0.6, 1.7, 3.4], "RPBE": [0.54, 1.26, -0.5, 1.8, 3.5], "bonds_at_the_saddle": "C–C 2.32 Å", "log10_prefactor": 12.9}, {"step": "CH3CC* + H* → CH3CCH*", "times": "1/2", "rev-vdW-DF2": [-0.28, 0.69, 6.1, 7.4, 8.3], "r²SCAN+rVV10": [-0.2, 0.75, 5.4, 6.9, 7.9], "optB88-vdW": [-0.4, 0.69, 6.1, 7.4, 8.3], "RPBE": [-0.37, 0.69, 6.1, 7.4, 8.3], "bonds_at_the_saddle": "C–H 1.60 Å", "log10_prefactor": 13.5}, {"step": "CH3CCH* → CH3CCH(g)", "times": "1/2", "rev-vdW-DF2": [2.83, 2.83, -12.3, -7.2, -3.6], "r²SCAN+rVV10": [3.13, 3.13, -15.5, -9.8, -5.8], "optB88-vdW": [2.71, 2.71, -11.0, -6.1, -2.7], "RPBE": [1.86, 1.86, -2.0, 1.4, 3.7], "log10_prefactor": 17.7}, {"step": "CH3CC* + C* → CH3C(C)C*", "times": "1/2", "rev-vdW-DF2": [-0.06, 1.0, 2.2, 4.1, 5.4], "r²SCAN+rVV10": [0.09, 1.15, 0.6, 2.7, 4.2], "optB88-vdW": [-0.11, 0.96, 2.7, 4.5, 5.7], "RPBE": [-0.15, 0.94, 2.8, 4.6, 5.8], "bonds_at_the_saddle": "C–C 2.13 Å", "log10_prefactor": 12.9}, {"step": "CH* + N* → HCN*", "times": "1/2", "rev-vdW-DF2": [0.73, 1.59, -3.6, -0.6, 1.5], "r²SCAN+rVV10": [0.85, 1.72, -5.0, -1.8, 0.5], "optB88-vdW": [0.66, 1.6, -3.7, -0.7, 1.4], "RPBE": [0.63, 1.56, -3.2, -0.3, 1.7], "bonds_at_the_saddle": "C–N 1.80 Å", "log10_prefactor": 13.4}, {"step": "HCN* → HCN(g)", "times": "1/2", "rev-vdW-DF2": [1.53, 1.53, 0.9, 3.6, 5.5], "r²SCAN+rVV10": [1.79, 1.79, -1.9, 1.4, 3.6], "optB88-vdW": [1.42, 1.42, 2.1, 4.7, 6.4], "RPBE": [0.79, 0.79, 8.8, 10.2, 11.1], "log10_prefactor": 17.1}]}]}, "competing_reactions": {"fastest_steps_of_each_reactant_and_ligand": {"Rh(acac)3*": [{"step": "Rh(acac)3* → Rh(CH3C(O)CHC(CH2)O)(acac)2* + H*", "rev-vdW-DF2": [-1.2, 0.39, 10.1, 10.6, 10.9], "r²SCAN+rVV10": [-1.55, 0.33, 10.7, 11.1, 11.4], "optB88-vdW": [-1.04, 0.5, 8.9, 9.6, 10.1], "RPBE": [0.23, 0.5, 8.9, 9.6, 10.1], "bonds_at_the_saddle": "C–H 1.39 Å", "log10_prefactor": 14.0}, {"step": "Rh(acac)3* → Rh(acac)2* + acac*", "values": "as above"}, {"step": "Rh(acac)3* → Rh(acac)3(g)", "rev-vdW-DF2": [2.44, 2.44, -4.0, 0.6, 3.9], "r²SCAN+rVV10": [3.27, 3.27, -12.9, -6.7, -2.4], "optB88-vdW": [2.52, 2.52, -4.8, 0.0, 3.3], "RPBE": [-1.55, 0.0, 13.0, 13.1, 13.1], "log10_prefactor": 22.1}], "(CH3)3CNH2*": [{"step": "(CH3)3CNH2* → CH3C(CH2)(CH3)NH2* + H*", "values": "as above"}, {"step": "(CH3)3CNH2* → (CH3)3CNH2(g)", "rev-vdW-DF2": [1.44, 1.44, 2.5, 5.0, 6.7], "r²SCAN+rVV10": [1.67, 1.67, 0.0, 3.0, 5.0], "optB88-vdW": [1.51, 1.51, 1.7, 4.4, 6.2], "RPBE": [0.32, 0.32, 13.0, 13.1, 13.1], "log10_prefactor": 17.6}], "acac*": [{"step": "acac* → CH3C(O)CHC(CH2)O* + H*", "rev-vdW-DF2": [-0.29, 0.39, 10.5, 11.1, 11.4], "r²SCAN+rVV10": [-0.41, 0.32, 11.2, 11.6, 11.9], "optB88-vdW": [-0.25, 0.46, 9.8, 10.4, 10.9], "RPBE": [-0.26, 0.43, 10.1, 10.7, 11.2], "bonds_at_the_saddle": "C–H 1.42 Å", "log10_prefactor": 14.5}]}, "the_precursor_alone": {"about": "One dose and purge of the precursor on the clean face at 400 °C, in rev-vdW-DF2's simulation.", "gases_given_off_less_taken_up_per_nm2": {"H2(g)": 6.1, "CO(g)": 3.5, "Rh(acac)3(g)": -0.58}, "left_on_each_nm2": {"C*": 4.0, "C2*": 0.59}, "one_of_its_routes": "Rh(acac)3(g) → Rh(s) + 6 CO(g) + 21/2 H2(g) + 9 C*", "steps": [{"step": "Rh(acac)3(g) → Rh(acac)3*", "values": "as above"}, {"step": "Rh(acac)3* → Rh(CH3C(O)CHC(CH2)O)(acac)2* + H*", "values": "as above"}, {"step": "Rh(CH3C(O)CHC(CH2)O)(acac)2* → Rh(acac)2* + CH3C(O)CHC(CH2)O*", "rev-vdW-DF2": [-0.39, 0.96, 4.5, 6.2, 7.5], "r²SCAN+rVV10": [-0.4, 1.09, 3.1, 5.1, 6.5], "optB88-vdW": [-0.33, 0.92, 5.0, 6.6, 7.8], "RPBE": [-0.82, 0.56, 8.7, 9.8, 10.5], "bonds_at_the_saddle": "Rh–O 2.72 Å", "log10_prefactor": 14.7}, {"step": "Rh(acac)2* → Rh(CH3C(O)CHC(CH2)O)(acac)* + H*", "values": "as above"}, {"step": "Rh(CH3C(O)CHC(CH2)O)(acac)* → Rh(acac)* + CH3C(O)CHC(CH2)O*", "values": "as above"}, {"step": "Rh(acac)* → Rh(CH3C(O)CHC(CH2)O)* + H*", "rev-vdW-DF2": [-0.53, 0.35, 9.9, 10.3, 10.6], "r²SCAN+rVV10": [-0.7, 0.29, 10.5, 10.8, 11.0], "optB88-vdW": [-0.42, 0.46, 8.8, 9.4, 9.8], "RPBE": [-0.15, 0.61, 7.1, 8.0, 8.7], "bonds_at_the_saddle": "C–H 1.40 Å", "log10_prefactor": 13.4}, {"step": "Rh(CH3C(O)CHC(CH2)O)* → Rh* + CH3C(O)CHC(CH2)O*", "rev-vdW-DF2": [0.39, 0.71, 5.3, 6.6, 7.6], "r²SCAN+rVV10": [0.37, 0.68, 5.6, 6.9, 7.8], "optB88-vdW": [0.41, 0.71, 5.3, 6.6, 7.6], "RPBE": [0.4, 0.77, 4.7, 6.2, 7.2], "bonds_at_the_saddle": "Rh–O 2.38 Å", "log10_prefactor": 12.9}, {"step": "CH3C(O)CHC(CH2)O* → CH2C(O)CHC(CH2)O* + H*", "times": "3", "rev-vdW-DF2": [-0.4, 0.26, 10.7, 10.9, 11.1], "r²SCAN+rVV10": [-0.52, 0.2, 11.3, 11.4, 11.6], "optB88-vdW": [-0.29, 0.39, 9.3, 9.8, 10.2], "RPBE": [-0.12, 0.52, 7.9, 8.7, 9.2], "bonds_at_the_saddle": "C–H 1.44 Å", "log10_prefactor": 13.2}, {"step": "CH2C(O)CHC(CH2)O* → CH2C(O)CHC(CH)O* + H*", "times": "3", "rev-vdW-DF2": [0.54, 1.13, 3.2, 5.1, 6.4], "r²SCAN+rVV10": [0.63, 1.24, 2.0, 4.1, 5.5], "optB88-vdW": [0.62, 1.2, 2.4, 4.4, 5.8], "RPBE": [0.38, 0.99, 4.7, 6.3, 7.4], "bonds_at_the_saddle": "C–H 1.58 Å", "log10_prefactor": 15.0}, {"step": "CH2C(O)CHC(CH)O* → CH2C(O)CHCO* + CH*", "times": "3", "rev-vdW-DF2": [-0.68, 0.52, 7.8, 8.7, 9.4], "r²SCAN+rVV10": [-0.86, 0.52, 7.8, 8.7, 9.4], "optB88-vdW": [-0.59, 0.6, 7.0, 8.1, 8.8], "RPBE": [-0.45, 0.65, 6.4, 7.6, 8.4], "bonds_at_the_saddle": "C–C 1.82 Å", "log10_prefactor": 13.3}, {"step": "CH2C(O)CHCO* → CH2C(CH)O* + CO*", "times": "3", "rev-vdW-DF2": [-0.26, 0.82, 5.4, 6.9, 7.9], "r²SCAN+rVV10": [-0.28, 0.91, 4.4, 6.1, 7.3], "optB88-vdW": [-0.23, 0.81, 5.5, 7.0, 8.0], "RPBE": [-0.44, 0.6, 7.7, 8.8, 9.6], "bonds_at_the_saddle": "C–C 1.83 Å", "log10_prefactor": 14.1}, {"step": "CH2C(CH)O* → CH2C(C)O* + H*", "times": "3", "rev-vdW-DF2": [-0.1, 0.45, 10.3, 10.9, 11.4], "r²SCAN+rVV10": [-0.17, 0.56, 9.1, 10.0, 10.6], "optB88-vdW": [-0.02, 0.47, 10.1, 10.8, 11.3], "RPBE": [-0.04, 0.23, 12.6, 12.9, 13.1], "bonds_at_the_saddle": "C–H 1.55 Å", "log10_prefactor": 14.9}, {"step": "CH2C(C)O* → CH2CO* + C*", "times": "3", "rev-vdW-DF2": [-0.29, 0.55, 8.4, 9.3, 10.0], "r²SCAN+rVV10": [-0.39, 0.65, 7.3, 8.5, 9.3], "optB88-vdW": [-0.27, 0.54, 8.5, 9.4, 10.1], "RPBE": [-0.27, 0.39, 10.1, 10.8, 11.2], "bonds_at_the_saddle": "C–C 1.99 Å", "log10_prefactor": 14.2}, {"step": "CH2CO* → CHCO* + H*", "times": "3", "rev-vdW-DF2": [-0.17, 0.5, 9.6, 10.3, 10.8], "r²SCAN+rVV10": [-0.14, 0.56, 8.9, 9.7, 10.3], "optB88-vdW": [-0.12, 0.55, 9.0, 9.8, 10.4], "RPBE": [-0.26, 0.4, 10.6, 11.2, 11.6], "bonds_at_the_saddle": "C–H 1.54 Å", "log10_prefactor": 14.7}, {"step": "CHCO* → CO* + CH*", "times": "3", "rev-vdW-DF2": [-1.19, 0.24, 11.0, 11.4, 11.7], "r²SCAN+rVV10": [-1.33, 0.2, 11.4, 11.8, 12.0], "optB88-vdW": [-1.13, 0.32, 10.1, 10.7, 11.0], "RPBE": [-1.11, 0.31, 10.2, 10.8, 11.1], "bonds_at_the_saddle": "C–C 1.59 Å", "log10_prefactor": 13.5}, {"step": "CO* → CO(g)", "times": "6", "rev-vdW-DF2": [2.1, 2.1, -5.7, -1.9, 0.7], "r²SCAN+rVV10": [2.3, 2.3, -7.8, -3.7, -0.8], "optB88-vdW": [2.0, 2.0, -4.6, -1.0, 1.5], "RPBE": [1.58, 1.58, -0.2, 2.7, 4.6], "log10_prefactor": 16.6}, {"step": "CH* → C* + H*", "times": "6", "rev-vdW-DF2": [0.28, 1.03, 3.5, 5.2, 6.4], "r²SCAN+rVV10": [0.17, 0.98, 3.9, 5.6, 6.8], "optB88-vdW": [0.35, 1.09, 2.8, 4.6, 5.9], "RPBE": [0.37, 1.1, 2.7, 4.5, 5.9], "bonds_at_the_saddle": "C–H 1.61 Å", "log10_prefactor": 14.2}, {"step": "2 H* → H2*, with no saddle by assumption", "times": "21/2", "note": "Many starts of H2* fell apart as they relaxed on the learned potential PET-MAD, so the simulation lets it split and rejoin with no saddle, beside any path that has one. DFT didn't test that.", "reaction_energy_eV": {"rev-vdW-DF2": 0.57, "r²SCAN+rVV10": 0.62, "optB88-vdW": 0.53, "RPBE": 0.53}}, {"step": "H2* → H2(g)", "times": "21/2", "rev-vdW-DF2": [0.47, 0.47, 9.4, 10.2, 10.7], "r²SCAN+rVV10": [0.65, 0.65, 7.4, 8.6, 9.3], "optB88-vdW": [0.39, 0.39, 10.3, 10.9, 11.3], "RPBE": [0.22, 0.22, 12.0, 12.3, 12.6], "log10_prefactor": 14.3}, {"step": "Rh* → Rh(s)", "values": "as above"}]}, "by_thermodynamics": {"about": "Each reactant's most favourable overall reaction by itself or with the film, whatever its rate, among the calculated solids and this network's gases, by rev-vdW-DF2's free energy at 300 °C.", "Rh(acac)3": {"reaction": "Rh(acac)3(g) → Rh(s) + 27/4 C(s) + 3 CO2(g) + 21/4 CH4(g)", "electronic energy, and free energy at 200, 300 and 400 °C with each gas at 1 bar, in eV": {"rev-vdW-DF2": [-4.12, -9.22, -10.18, -11.11], "r²SCAN+rVV10": [-3.84, -8.94, -9.89, -10.83], "optB88-vdW": [-4.01, -9.11, -10.07, -11.0], "RPBE": [-4.95, -10.05, -11.01, -11.94]}, "agreement": "The functionals agree on the sign at 300 °C, where they differ by up to 1.12 eV, or 11% of its mean size."}, "(CH3)3CNH2": {"reaction": "(CH3)3CNH2(g) → 5/4 C(s) + 1/2 N2(g) + 11/4 CH4(g)", "electronic energy, and free energy at 200, 300 and 400 °C with each gas at 1 bar, in eV": {"rev-vdW-DF2": [-0.53, -2.19, -2.48, -2.77], "r²SCAN+rVV10": [-0.49, -2.15, -2.44, -2.73], "optB88-vdW": [-0.62, -2.29, -2.58, -2.87], "RPBE": [-0.92, -2.58, -2.88, -3.17]}, "agreement": "The functionals agree on the sign at 300 °C, where they differ by up to 0.44 eV, or 17% of its mean size."}}, "decomposition_in_the_gas": {"method": "Single points in Gaussian bases in our DFT code, on PBE0-D3(BJ) structures, for the single steps that a search with the learned potential OrbMol-v2 found likeliest. Saddles have transition-state theory's rates, and bonds that break without one a ceiling, from rejoining at every collision. The rates are for 10 Pa of the vapour in 100 Pa of N2, and are forward ones alone, so less is lost where the products rejoin. Surfaces, chains and routes of several steps aren't counted, and can be far faster. Against 5 measured rates of silanes' and aluminium alkyls' eliminations at high pressure, the rates were off by a mean factor of 18.1 in ωB97M-V, 19.8 in PBE0-D3(BJ) and 86.0 in r²SCAN-D4. As free-energy barriers, in ωB97M-V, 8 differences between them of over 0.2 eV (0.68 on average) were 29% off, and 100% had the right sign. So ωB97M-V missed our pass mark (tenfold, with differences under 50% off and 85% right in sign). No transition metal's rate was checked, nor the slowing at low pressure. These rates aren't in the simulation.", "Rh(acac)3": {"fastest_at_400_°C": "Rh(acac)3 → Rh(acac)2 + acac", "log10 of a ceiling on the calculated channels' forward rate per second at 200, 300 and 400 °C": {"ωB97M-V": [-8.3, -3.0, 0.8], "PBE0-D3(BJ)": [-8.3, -2.9, 0.8], "r²SCAN-D4": [-11.1, -5.8, -1.7], "ωB97M(2)": [-11.8, -5.9, -1.7]}}, "(CH3)3CNH2": {"fastest_at_400_°C": "(CH3)3CNH2 → CH3C(CH3)NH2 + CH3", "log10 of a ceiling on the calculated channels' forward rate per second at 200, 300 and 400 °C": {"ωB97M-V": [-17.9, -11.6, -7.0], "PBE0-D3(BJ)": [-16.1, -9.9, -5.6], "r²SCAN-D4": [-13.8, -7.9, -3.9], "ωB97M(2)": [-18.6, -12.3, -7.6], "CCSD(T)": [-18.3, -11.8, -7.1]}}}}, "simulated_growth": {"about": "Simulated every 25 °C. Growth is the metal's atoms a nm² in the last cycle, and counts from 0.15. It's unlimited, as in chemical vapour deposition, if it's over 30 or if a dose of the precursor by itself still deposits over a quarter as much after 200 to 1,900 s of it, on the shared steps, which lack any traps or routes that this cycle's add. That deposit may then still be changing, by tenfold or more. What one reactant deposits otherwise is named at about that share, and etching is a net loss of the metal. Such rates assume an endless supply of gas. Self-limited growth needn't be saturated, since the cycle may clear the residues that stop a reactant by itself. A window is where growth is self-limited, the metal's share of the deposit is within 9 at.% of the film's, the precursor doesn't go on depositing with its residues, and no foreign solid is named. One is named only if it's favoured at the end of every dose (in unlimited growth, of the precursor's), among the elements and the incomplete set of compounds, nearly all binary, that were calculated. The face also has to hold over one atom a nm² of each of its foreign elements, even if only in whole ligands, so a solid may be favoured within a window too. Of several, the one that gains most for each of its atoms is named, though another may be more stable. All four functionals put every checked deposition from a halide, a carbonyl or RuO4 too far uphill, by about half of its enthalpy's mean size, so a lack of growth, or etching, may be false even where they agree.", "doubt": "The precursor's carbon has no sink in the model's main runs, so any that stays shuts the face, and limits the growth by assumption. A lack of deposition by the precursor alone, or a window's upper end, is therefore no sign that it's stable. In the other limit, if its carbon can also become graphite with no barrier, which may be too easy, the precursor alone first goes on depositing at 225 °C in rev-vdW-DF2. Only bare C atoms and chains become graphite, so any other fragments can jam the face, and delay that by over 100 K.", "rev-vdW-DF2": {"outcomes": {"50 to 650 °C": "no growth of Rh, with solid C favoured"}, "°C": [100, 150, 200, 250, 300, 350, 400], "Rh in a cycle": [0, 0, 0, 0, 0, 0, 0], "Rh from the precursor alone, with no sink for its carbon": [0, 0, 0, 0, 0, 0, 0], "Rh from the precursor alone, if its residues can form solids, and its carbon graphite, with no barrier": [0, 0, 0.063, 1.3, 15, 120, 770], "C left in broken ligands by its first dose": [8.2, 8.8, 8.0, 7.2, 6.6, 5.9, 5.2], "at_400_°C_where_the_cycles_give_no_growth": {"left_on_each_nm2": {"C2*": 5.0, "C*": 0.64, "N*": 0.33, "CHC*": 0.18}}}, "r²SCAN+rVV10": {"outcomes": {"50 to 650 °C": "no growth of Rh, with solid C favoured"}, "°C": [100, 150, 200, 250, 300, 350, 400], "Rh in a cycle": [0, 0, 0, 0, 0, 0, 0], "Rh from the precursor alone, with no sink for its carbon": [0, 0.0091, 0, 0, 0, 0, 0], "Rh from the precursor alone, if its residues can form solids, and its carbon graphite, with no barrier": [0, 0.02, 0.038, 0.66, 7.9, 73, 460], "C left in broken ligands by its first dose": [8.3, 8.5, 11, 7.8, 7.9, 7.7, 7.3], "at_400_°C_where_the_cycles_give_no_growth": {"left_on_each_nm2": {"C2*": 3.6, "N*": 1.7, "CH3C(C)C*": 1.5, "C*": 0.39}}}, "optB88-vdW": {"outcomes": {"50 to 650 °C": "no growth of Rh, with solid C favoured"}, "°C": [100, 150, 200, 250, 300, 350, 400], "Rh in a cycle": [0, 0, 0, 0, 0, 0, 0], "Rh from the precursor alone, with no sink for its carbon": [0.005, 0, 0, 0, 0, 0, 0], "Rh from the precursor alone, if its residues can form solids, and its carbon graphite, with no barrier": [0.0052, 0.014, 0.28, 5.0, 55, 430, 2500], "C left in broken ligands by its first dose": [8.8, 9.8, 8.0, 7.5, 7.0, 6.2, 5.3], "at_400_°C_where_the_cycles_give_no_growth": {"left_on_each_nm2": {"C2*": 5.0, "C*": 0.99, "N*": 0.74}}}, "RPBE": {"outcomes": {"50 to 250 °C": "no growth of Rh", "275 to 650 °C": "no growth of Rh, with solid C favoured"}, "°C": [100, 150, 200, 250, 300, 350, 400], "Rh in a cycle": [0, 0, 0, 0, 0, 0, 0], "Rh from the precursor alone, with no sink for its carbon": [0, 0, 0, 0, 0, 0, 0], "Rh from the precursor alone, if its residues can form solids, and its carbon graphite, with no barrier": [0, 0, 0, 0, 0, 0, 0], "C left in broken ligands by its first dose": [0, 0, 0, 0, 0, 0, 0], "at_400_°C_where_the_cycles_give_no_growth": {"left_on_each_nm2": {"C*": 2.0}}}, "rev-vdW-DF2, if every adsorbate crowds every other": {"50 to 650 °C": "no growth of Rh, with solid C favoured"}}, "one_simulated_cycle": {"about": "Cycle 12 of rev-vdW-DF2's simulation at 400 °C, on each nm². Only the largest amounts are given.", "doses": [{"dose": "Rh(acac)3", "gases_given_off_less_taken_up": {"H2(g)": 0.16, "HCN(g)": 0.11, "C2H2(g)": 0.075}, "left_after_its_purge": {"C2*": 5.3, "C*": 0.73, "N*": 0.21, "CHC*": 0.064}}, {"dose": "(CH3)3CNH2", "gases_given_off_less_taken_up": {"H2(g)": 2.0, "C2H2(g)": 0.86, "(CH3)3CNH2(g)": -0.62, "HCN(g)": 0.51}, "left_after_its_purge": {"C2*": 5.0, "C*": 0.64, "N*": 0.33, "CHC*": 0.18, "CH3C(C)C*": 0.15, "CH*": 0.059}}]}, "simulated_window_up_to_400_°C": {"rev-vdW-DF2": "none", "r²SCAN+rVV10": "none", "optB88-vdW": "none", "RPBE": "none", "agreement": "No functional has one.", "rev-vdW-DF2, if every adsorbate crowds every other": "none"}}